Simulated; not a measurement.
{"formula": "RhAuBi4", "space_group": "P4/mmm", "property": "orbital make-up of the electronic states", "method": {"name": "r²SCAN+rVV10, with Löwdin's projections of the states", "program": "our DFT code", "known_error": "In our tests on 61 crystals, our DFT code and VASP agreed within 0.05 eV on a centre and 1 point on a share nine times in ten, but another choice of orbitals often changes a share by 10 to 60% of itself, and typically moves a centre by 0.1 eV, or by 0.3 for an early metal's d and 0.7 for a metal's p."}, "notes": ["Our DFT code projects the states on free atoms' orbitals, made orthogonal by Löwdin's method, and our own script averages over energy, so counts and shares are approximate.", "A shell's centre is the mean energy of the middle 80% of its filled states, over all its element's atoms, and its marks are the means around their 10% and 90% points. Its count includes its share of the bonds, so a formally empty shell has one too.", "Energies are from the Fermi level, and states are counted down to −12 eV, or −17 for Bi 6s and Bi 6p. A shell may have gaps between its marks, so its centre is a mean and needn't be a level. Weight in a distant band can pull a mark far out, and the centre too.", "Densities of states are of both spins, and are converged to about 5%, except beside narrow peaks and in dips. Those at the Fermi level are averaged over about 0.1 eV, so beside a steep edge they take in its tail.", "The rest of the states lies in shells that aren't named, such as most elements' outer s, or in no orbital, as between the atoms. Most metals' empty p shells aren't projected on, so their neighbours' counts and shares take in part of that weight.", "These states are calculated without spin–orbit coupling, which would split Au 5d and Bi 6p."], "structure": {"cell": {"a": 4.793, "c": 6.881}, "sites": [["Rh", "1a", 0, 0, 0], ["Au", "1d", 0.5, 0.5, 0.5], ["Bi", "4i", 0, 0.5, 0.2361]], "relaxed_in": "r²SCAN+rVV10", "starting_structure": "a calculated one from the Alexandria database"}, "values": {"filled_shells": {"Rh 4d": {"electrons_per_atom": 8.5, "centre_eV": -2.35, "lower_mark_eV": -4.0, "upper_mark_eV": -1.1}, "Au 5d": {"electrons_per_atom": 9.6, "centre_eV": -4.95, "lower_mark_eV": -5.6, "upper_mark_eV": -3.5}, "Bi 6s": {"electrons_per_atom": 1.9, "centre_eV": -10.92, "lower_mark_eV": -12.7, "upper_mark_eV": -4.5}, "Bi 6p": {"electrons_per_atom": 3.1, "centre_eV": -3.26, "lower_mark_eV": -7.1, "upper_mark_eV": -0.7}}, "states_at_the_fermi_level_per_eV_per_atom": 0.33, "mean_states_per_eV_per_atom_in_ranges_from_the_fermi_level": {"−1.5 to 0 eV": 0.6, "−0.3 to 0 eV": 0.39, "0 to 0.3 eV": 0.32, "0 to 1.5 eV": 0.36}, "shares_at_the_fermi_level_percent": {"Bi 6p": 61, "Rh 4d": 21, "Bi 6s": 8, "Au 5d": 3, "the rest": 7}, "states_at_the_fermi_level_per_eV_per_atom_of_its_element": {"Rh 4d": 0.41, "Au 5d": 0.066, "Bi 6s": 0.04, "Bi 6p": 0.3}}, "ground_state": {"method": "r²SCAN+rVV10", "program": "our DFT code", "energy_above_hull_meV_per_atom": 30, "magnetic_order": "none"}, "notes_on_the_results": {"notes": ["Within 1.5 eV of the Fermi level the density of states, per eV and atom and averaged over about 0.1 eV, is highest (1.03) at −1.25 eV. Within 1.5 eV of the Fermi level it is lowest (0.30) at +0.95 eV."]}, "run_times": {"this_property": ["Our DFT code, r²SCAN+rVV10 single point with density of states (6 atoms, 320 k-points, 1,960-point k-mesh for the density of states): 12 s on 16 vCPUs (AMD EPYC)."]}}